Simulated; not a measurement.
{"formula": "Tl3TiBr7", "space_group": "Cm", "property": "electric field gradients and quadrupole couplings", "method": {"name": "r²SCAN+rVV10", "program": "dft", "known_error": "In our tests on 74 crystals, 83 quadrupole couplings of various elements lay typically 10% from the measured ones, and within 25% four times in five, though small ones can be far off."}, "notes": ["The gradients are for atoms at rest. Vzz is the tensor's principal value of largest size. A coupling is the size of eQVzz/h, for the isotope's tabulated quadrupole moment Q (Stone, IAEA, INDC(NDS)-0833, 2021). A site's number counts its element's sites in the structure's order.", "Spin–orbit coupling is left out, which can move the gradients at and beside Tl. In our tests it moved some heavy elements' by next to nothing, and Bi's in Bi₂Se₃ by over half.", "We haven't compared a gradient at Tl1 and Tl2 with measurement, so the known error doesn't cover it.", "The remaining notes are on the crystal's structure and ground state.", "The gap of a halide in r²SCAN+rVV10 is typically 25 to 35% too narrow, by our tests."], "caution": "The crystal's structure or ground state is in some doubt; see the notes after the results.", "values": {"sites": {"Tl1": {"Vzz_1e21_V_per_m2": -7.41, "asymmetry": 0.52}, "Tl2": {"Vzz_1e21_V_per_m2": -17.1, "asymmetry": 0.45}, "Ti": {"Vzz_1e21_V_per_m2": 0.078, "asymmetry": 0.73, "isotope": "49Ti", "quadrupole_coupling_size_MHz": 0.465, "highest_NQR_line_MHz": 0.094}, "Br1": {"Vzz_1e21_V_per_m2": 17.8, "asymmetry": 0.28, "Vzz_axis": "towards a neighbouring Ti", "isotope": "79Br", "quadrupole_coupling_size_MHz": 133, "highest_NQR_line_MHz": 67.3}, "Br2": {"Vzz_1e21_V_per_m2": 18.5, "asymmetry": 0.26, "Vzz_axis": "towards a neighbouring Ti", "isotope": "79Br", "quadrupole_coupling_size_MHz": 138, "highest_NQR_line_MHz": 69.8}, "Br3": {"Vzz_1e21_V_per_m2": -15.2, "asymmetry": 0.67, "Vzz_axis": "at 86° to its shortest bond (to Tl)", "isotope": "79Br", "quadrupole_coupling_size_MHz": 114, "highest_NQR_line_MHz": 60.9}, "Br4": {"Vzz_1e21_V_per_m2": 16.6, "asymmetry": 0.15, "Vzz_axis": "towards a neighbouring Ti", "isotope": "79Br", "quadrupole_coupling_size_MHz": 124, "highest_NQR_line_MHz": 62.0}, "Br5": {"Vzz_1e21_V_per_m2": 17.4, "asymmetry": 0.25, "Vzz_axis": "towards a neighbouring Ti", "isotope": "79Br", "quadrupole_coupling_size_MHz": 130, "highest_NQR_line_MHz": 65.8}}}, "structure": {"cell": {"a": 11.247, "b": 9.346, "c": 8.398, "beta": 122.74}, "sites": [["Tl", "2a", 0, 0, 0], ["Tl", "4b", 0.0131, 0.3028, 0.5499], ["Ti", "2a", 0.5049, 0, 0.044], ["Br", "2a", 0.3323, 0, 0.1429], ["Br", "2a", 0.6843, 0, 0.9499], ["Br", "2a", 0.9913, 0, 0.6246], ["Br", "4b", 0.1424, 0.3043, 0.2757], ["Br", "4b", 0.3598, 0.1869, 0.7921]], "relaxed_in": "r²SCAN+rVV10", "starting_structure": "a calculated one from the Alexandria database"}, "ground_state": {"method": "r²SCAN+rVV10", "program": "dft", "energy_above_hull_meV_per_atom": 75, "magnetic_order": "none"}, "notes_on_the_results": {"notes": ["By Löwdin's projections, Br1's p orbital along the axis of Vzz holds 1.67 electrons, and the two across it 1.82 each on average; Br2's p orbital along the axis of Vzz holds 1.68 electrons, and the two across it 1.83 each on average; Br5's p orbital along the axis of Vzz holds 1.69 electrons, and the two across it 1.82 each on average. These counts move charge from anions to cations, so they compare only between sites with like neighbours, and to about 0.03 electron. In our tests an imbalance of under 0.2 electron followed the gradient poorly.", "The remaining notes are on the crystal's structure and ground state.", "The crystal's relaxation moved far from the starting structure."]}, "run_times": {"this_property": ["r²SCAN+rVV10 single point with electric field gradients (11 atoms, 100 k-points): 14 s on 16 vCPUs (Intel Xeon).", "r²SCAN+rVV10 single point (11 atoms, 100 k-points): 9 s on 16 vCPUs (AMD EPYC).", "Together these used 6.1 vCPU-minutes."]}}